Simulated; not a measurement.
{"formula": "AgNiF3", "space_group": "Pm-3m", "property": "effective masses", "method": {"name": "r²SCAN+U without spin–orbit coupling or phonons, as the bare bands' conductivity masses, averaged over each edge's carriers at 300 K", "program": "The DFT code and BoltzTraP2 26.3.1"}, "notes": ["The distance to the next band is the least at one k-point, among the states within 0.1 eV of the edge.", "Spin–orbit coupling splits a degenerate valence top, and in our tests on nine cubic crystals made the holes' density-of-states mass 1.8 times lighter.", "The moments are held in their order, which a real crystal may have lost at 300 K. Another order, even of nearly the same energy, can halve or double a heavy mass.", "These masses can depend strongly on the U, and with the same U two codes differed by a quarter in one of our tests. Real carriers in such a crystal may hop as small polarons, which are left out.", "The remaining notes are on the crystal's structure and ground state.", "In our tests on five chlorides and bromides, the gap in r²SCAN with a U was up to 1.5 eV too narrow. We have tested no fluoride, whose gap may be several eV too narrow.", "r²SCAN+U can choose the wrong magnetic order, or give one to a crystal that really has none."], "caution": "Some of these results are doubtful; see the notes after them.", "values": {"electron_mass_mₑ": 0.47, "electron_density_of_states_mass_mₑ": 0.47, "effective_density_of_conduction_states_at_300_K_per_cm3": 8e+18, "distance_to_the_next_conduction_band_of_its_spin_eV": 2.96, "hole_mass_mₑ": 5.1, "hole_density_of_states_mass_mₑ": 14, "effective_density_of_valence_states_at_300_K_per_cm3": 1.3e+21, "distance_to_the_next_valence_band_of_its_spin_eV": 0.0}, "structure": {"cell": {"a": 3.948}, "sites": [["Ag", "1a", 0, 0, 0], ["Ni", "1b", 0.5, 0.5, 0.5], ["F", "3c", 0, 0.5, 0.5]], "relaxed_in": "r²SCAN+U (U = 2.4 eV on Ni)", "starting_structure": "a calculated one from the Alexandria database"}, "ground_state": {"method": "r²SCAN+U", "program": "dft", "energy_above_hull_meV_per_atom": 27, "magnetic_order": "antiferromagnetic"}, "notes_on_the_results": {"notes": ["Two bands of one spin meet at the valence top, to within 5 meV.", "The magnetic cell is twice as large as the crystal's primitive cell. That folds the bands, so the next band can be the same one, brought from another wavevector.", "The remaining notes are on the crystal's structure and ground state.", "The crystal lies 27 meV per atom above another structure of this formula, one from our own calculations in space group Pnma."], "on_the_method": {"known_error": "We have no test on magnets or on bands as narrow as its holes', whose masses depend strongly on the functional and the U, and whose real carriers often hop as small polarons."}}, "run_times": {"this_property": ["r²SCAN+U single point with band energies, 3 runs (10 atoms, 7×7×7 k-mesh, spin-polarised): from 12 s (bands at 22 k-points) to 17 s (bands at 34 k-points) on 4 vCPUs (AMD EPYC), summing to 41 s.", "r²SCAN+U single point with band energies, 3 runs (10 atoms, 7×7×7 k-mesh, spin-polarised): from 10 s (bands at 134 k-points) to 19 s (bands at 320 k-points) on 16 vCPUs (AMD EPYC), summing to 46 s.", "BoltzTraP2, band interpolation and Boltzmann transport (10 atoms, 22 bands, 158 irreducible k-points): 27 s on 4 vCPUs (AMD EPYC).", "Together these used 17 vCPU-minutes."]}}